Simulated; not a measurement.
{"formula": "Cu2CdSnSe3S", "space_group": "Cm", "property": "elastic stiffness", "method": {"name": "r²SCAN, from the stresses under strains of about 2% with the atoms relaxed, at 0 K", "program": "dft", "known_error": "In our tests of r²SCAN on semiconductors and insulators without moments, the bulk modulus was typically 6% from the measured one (167 crystals), and the shear modulus 4%, mostly too high (57)."}, "notes": ["The constants are the independent ones, in Voigt's notation, with x along a and y in the plane of a and b.", "The first three moduli are a polycrystal's, as Hill's means of Reuss's and Voigt's bounds, and they give the sound speeds and the Debye temperature. The hydrostatic bulk modulus is a single crystal's, in the limit of zero pressure. The minimum conductivity is Cahill's estimate of what vibrations alone would carry in the same solid fully disordered, at high temperature, and isn't the crystal's.", "An elastically stable crystal can still have unstable vibrations.", "The values leave out spin–orbit coupling.", "The remaining notes are on the crystal's structure and ground state.", "r²SCAN puts Cu's and Ag's filled d levels too high, so such a compound's gap is typically 0.6 to 1.1 eV too narrow, and can close."], "values": {"bulk_modulus_GPa": 62.9, "shear_modulus_GPa": 22.8, "young_modulus_GPa": 60.9, "poisson_ratio": 0.34, "elastically_stable": true, "elastic_constants_GPa": {"C11": 100, "C12": 33.9, "C13": 53.6, "C22": 104, "C23": 53.0, "C33": 80.3, "C44": 31.0, "C55": 31.1, "C66": 13.4, "C15": -0.3, "C25": 0.3, "C35": -0.1, "C46": -0.2}, "density_g_per_cm3": 5.5, "hydrostatic_bulk_modulus_GPa": 62.9, "bulk_modulus_bounds_GPa": [62.9, 62.9], "shear_modulus_bounds_GPa": [20.8, 24.7], "universal_anisotropy_index": 0.94, "bulk_over_shear_modulus": 2.76, "young_moduli_along_x_y_z_GPa": [64.6, 69.0, 38.5], "linear_compressibilities_along_x_y_z_per_TPa": [5.26, 5.04, 5.62], "longitudinal_sound_speed_km_per_s": 4.12, "transverse_sound_speed_km_per_s": 2.03, "mean_sound_speed_km_per_s": 2.28, "debye_temperature_K": 237, "minimum_lattice_thermal_conductivity_W_per_m_K": 0.55}, "structure": {"cell": {"a": 8.172, "b": 8.185, "c": 6.962, "beta": 125.59}, "sites": [["Cu", "4b", 0, 0.2357, 0], ["Cd", "2a", 0.4854, 0, 0.4789], ["Sn", "2a", 0.9977, 0, 0.4849], ["Se", "2a", 0.6104, 0, 0.2018], ["Se", "4b", 0.1355, 0.2452, 0.7686], ["S", "2a", 0.0995, 0, 0.2129]], "relaxed_in": "r²SCAN", "starting_structure": "a calculated one from the Open Quantum Materials Database"}, "ground_state": {"method": "r²SCAN", "program": "dft", "energy_above_hull_meV_per_atom": 13, "magnetic_order": "none"}, "run_times": {"this_property": ["r²SCAN relaxation in a fixed cell for the elastic constants, 8 runs (8 atoms, 1,440 k-points): from 2.5 min (5 steps) to 13 min (6 steps) on 16 vCPUs, summing to 42 min."]}}